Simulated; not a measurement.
{"formula": "Ag2Ga2TeSe3", "space_group": "C2", "property": "point defect", "of": {"defect": "Si on Ga's site"}, "method": {"name": "HSE06 supercell at one k-point, with the atoms held where r²SCAN+rVV10 left them after a search in PBEsol, and corrected for its size", "program": "VASP 6.6.1, with our DFT code for the band gap and the permittivities, and pydefect 0.10.1 for the correction", "known_error": "Twenty donors' levels were 0.13 eV from measured ones on average, but the eight deeper than 0.1 eV were 0.3 off and the worst 1.2."}, "notes": ["Charges from +1 to −1 were calculated, in a supercell of 48 atoms whose images lie 11.1 Å apart. There, at one mean-value k-point, away from Γ, VASP relaxed ten defect structures with PBEsol, and then, with r²SCAN+rVV10, the best at each charge that the defect held. A relaxation stops, often at its first step in the second functional, once it is predicted to gain under 4 meV more in the first or 8 meV in the second, and that gain is counted. One that runs out of steps may have up to 50 meV left. The size correction (after Kumagai and Oba) uses a static permittivity of 10.8 to 11.1 by axis.", "Only the nearest neighbours are listed, so longer bonds may be left out.", "A shallow level's depth isn't the hybrid's own, since the model takes its mass and permittivity from the study in r²SCAN.", "The remaining notes are on the crystal's structure and ground state.", "r²SCAN+rVV10 puts Cu's and Ag's filled d levels too high, so such a compound's gap is typically 0.6 to 1.1 eV too narrow, and can close."], "values": {"host_band_gap_eV": 1.37, "stable_charges": [1, 0], "transition_levels": [{"charges": "+1/0", "above_valence_band_eV": 1.35, "below_conduction_band_eV": 0.01, "kind": "shallow donor"}]}, "structure": {"cell": {"a": 12.629, "b": 6.01, "c": 6.144, "beta": 117.71}, "sites": [["Ag", "4c", 0.1343, 0, 0.8754], ["Ga", "4c", 0.1276, 0.4748, 0.3867], ["Te", "2a", 0, 0.7146, 0], ["Se", "2b", 0, 0.2561, 0.5], ["Se", "4c", 0.251, 0.2306, 0.286]], "relaxed_in": "r²SCAN+rVV10", "starting_structure": "a calculated one from the Materials Project"}, "ground_state": {"method": "r²SCAN+rVV10", "program": "our DFT code", "energy_above_hull_meV_per_atom": 12, "magnetic_order": "none"}, "notes_on_the_results": {"notes": ["VASP then ran HSE06 on three of the defect's structures and on the perfect cell, with the atoms held. Those are the states that were stable in r²SCAN or might become so, and the hybrid hasn't tested any other charge. The valence-band top is the perfect cell's highest level, moved by r²SCAN's step from its k-point to the true top, and the gap of 1.4 eV is HSE06's by our DFT code. These values leave out spin–orbit coupling, which narrows the ground state's gap by 0.07 eV.", "As the Fermi level rises through the gap, the defect's charge goes from +1 to 0. (+1/0) is shallow: no deeper state of its electron was found, and a hydrogen-like model with a calculated band mass of 0.11 free-electron masses binds it by roughly 0.013 eV. No negative state was found to be stable in the gap (though the crossing (+1/−1) lies only 0.32 eV inside the conduction band).", "Counting from the valence-band top, the study from r²SCAN+rVV10's energies, in the same gap, has (+1/0) shallow, about 0.013 eV from the conduction-band bottom by a hydrogen-like model.", "At a charge of +1, it has 3 Se at 2.31 Å and 1 Te at 2.52 Å, where Ga had 3 Se at 2.42 Å and 1 Te at 2.60 Å."]}, "run_times": {"this_property": ["Our DFT code, r²SCAN single point, 2 runs (8 atoms): 11 s (48 k-points) and 19 s (200 k-points) on 4 vCPUs.", "Our DFT code, r²SCAN single point with band energies, 3 runs (8 atoms): from 8 s (120 k-points, bands at 5 k-points) to 81 s (120 k-points, bands at 194 k-points) on 4 vCPUs, summing to 1.7 min.", "Our DFT code, HSE06 single point with band energies (8 atoms, 75 k-points, bands at 2 k-points): 1.7 min on 16 vCPUs (AMD EPYC).", "Our DFT code, r²SCAN DFPT Γ-point phonons, permittivity and Born charges with their ground state (8 atoms, 120 k-points, 7×7×7 k-mesh for the density and further k-points of its own for the field's response): 2.9 min on 16 vCPUs (AMD EPYC).", "pydefect, finite-size charge corrections, 13 runs: 2 s each on 4 vCPUs, summing to 26 s.", "Its runs, timed or not, include those on the perfect crystal, and the semilocal search for the defect's structures."]}}